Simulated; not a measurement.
{"formula": "Na3AgS2", "space_group": "Ibam", "property": "spin–orbit splittings at the band edges", "method": {"name": "r²SCAN with spin–orbit coupling", "program": "dft", "known_error": "In our tests on 11 semiconductors with no atom heavier than tellurium, r²SCAN's split-off energies were typically 5% under the measured ones (in Carrier and Wei, arXiv:cond-mat/0403409), while its gaps are usually too narrow, and its spin splittings have had only one test against measurement (Sakano et al., arXiv:1205.3005)."}, "notes": ["The bands, and so the gap, were made self-consistent with spin–orbit coupling, with no atom moved.", "The crystal has an inversion, which with time reversal keeps every level twofold, so no band's spins are split.", "Coordinates of k are in the reciprocal axes of the conventional cell.", "The remaining notes are on the crystal's structure and ground state.", "r²SCAN puts Cu's and Ag's filled d levels too high, so such a compound's gap is typically 0.6 to 1.1 eV too narrow, and can close."], "caution": "The crystal's structure or ground state is in some doubt; see the notes after the results.", "structure": {"cell": {"a": 6.4, "b": 12.566, "c": 6.876}, "sites": [["Na", "4a", 0, 0, 0.25], ["Na", "8g", 0, 0.2665, 0.25], ["Ag", "4d", 0.5, 0, 0], ["S", "8j", 0.2302, 0.1313, 0]], "relaxed_in": "r²SCAN", "starting_structure": "a measured one from the Crystallography Open Database"}, "values": {"r²SCAN_gap_without_the_coupling_eV": 2.68, "r²SCAN_gap_with_the_coupling_eV": 2.67, "valence_top_at": "zone-boundary point k = (0.5, 0.5, 0)", "conduction_bottom_at": "Γ", "valence_spin_splitting_meV": 0, "valence_spin_splitting_coefficient_α_eV_Å": 0, "conduction_spin_splitting_meV": 0, "conduction_spin_splitting_coefficient_α_eV_Å": 0}, "ground_state": {"method": "r²SCAN", "program": "dft", "energy_above_hull_meV_per_atom": 0, "magnetic_order": "none"}, "notes_on_the_results": {"notes": ["Without the coupling, neither edge is a threefold level that lies clear of the other bands, so no split-off energy is given.", "The remaining notes are on the crystal's structure and ground state.", "Learned potentials relaxed some other structures of this formula and put them higher, and DFT didn't calculate them, so one may still be lower."]}, "run_times": {"this_property": ["r²SCAN+SOC single point with band energies (12 atoms, 32 k-points, with a search for the band edges over many further k-points): 13 s on 16 vCPUs (AMD EPYC)."]}}